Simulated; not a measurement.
{"formula": "Ba2GaBiO", "space_group": "P2_1/m", "property": "band gap under pressure", "method": {"name": "r²SCAN+rVV10, from cells of slightly less and more volume with the shape and atoms relaxed, at 0 K", "program": "dft", "known_error": "In our tests of r²SCAN on nine mostly stiff crystals without moments, the gap's dE/d ln V was on average 1.0 eV from the measured one and its dE/dP 7 meV per GPa, though a soft crystal's error per GPa can be many times that."}, "notes": ["The slopes leave out spin–orbit coupling, which can change them.", "The remaining notes are on the crystal's structure and ground state.", "Without spin–orbit coupling, the gap in r²SCAN+rVV10 of a compound of Pb, Bi or Po can be far wider than the real one, as it is in PbTe and Bi₂Te₃."], "caution": "Some of these results are doubtful; see the notes after them.", "values": {"gap_slope_with_pressure_meV_per_GPa": -23.0, "gap_slope_with_log_volume_eV": 0.81, "least_direct_gap_slope_with_log_volume_eV": 1.03, "hydrostatic_bulk_modulus_GPa": 35.4}, "structure": {"cell": {"a": 6.906, "b": 4.588, "c": 10.061, "beta": 104.83}, "sites": [["Ba", "2e", 0.1881, 0.25, 0.4097], ["Ba", "2e", 0.7008, 0.25, 0.9079], ["Ga", "2e", 0.646, 0.25, 0.3264], ["Bi", "2e", 0.1723, 0.25, 0.7903], ["O", "2e", 0.3727, 0.25, 0.2243]], "relaxed_in": "r²SCAN+rVV10", "starting_structure": "a calculated one from the Alexandria database"}, "ground_state": {"method": "r²SCAN+rVV10", "program": "dft", "energy_above_hull_meV_per_atom": 68, "band_gap_eV": 0.27, "band_gap_with_spin_orbit_eV": 0.29, "magnetic_order": "none"}, "notes_on_the_results": {"notes": ["With 1% less and more volume (steps of 0.01 in ln V), and the shape and atoms relaxed, the pressure changes by +0.36 and −0.35 GPa, which is a bulk modulus of 35.4 GPa. Each 1% of volume changes a by 0.43%, b by 0.26% and c by 0.38%, and the angles too.", "The r²SCAN+rVV10 gap changes by −8 meV when squeezed and by +8 meV when stretched, so dE/d ln V is 0.81 eV and dE/dP is −23.0 meV per GPa.", "The least direct gap changes by −10 meV when squeezed and by +11 meV when stretched, so its dE/d ln V is 1.03 eV and its dE/dP is −29.0 meV per GPa.", "A slope of under 1 eV in the volume is within the method's error, so even its sign is unsure."]}, "run_times": {"this_property": ["r²SCAN+rVV10 relaxation in a fixed cell, 7 runs (10 atoms, 120 k-points): from 11 s (1 step) to 22 s (5 steps) on 16 vCPUs (AMD EPYC), summing to 2.0 min.", "r²SCAN+rVV10 single point with band energies, 3 runs (10 atoms, 80 k-points): from 9 s (bands at 150 k-points) to 11 s (bands at 142 k-points) on 16 vCPUs (AMD EPYC), summing to 30 s.", "Together these used 40 vCPU-minutes."]}}